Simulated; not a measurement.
{"formula": "HfV2", "space_group": "I4_122", "property": "the elastic constants, and the bulk, shear and Young's moduli", "method": {"name": "small strains, starting from the crystal as relaxed in r²SCAN", "program": "VASP 6.6.1", "run_in": "r²SCAN", "as_run": ["VASP strained the relaxed crystal, in r²SCAN."], "in_general": "The cell is strained slightly along each independent direction, its atoms are relaxed, and the elastic constants are read from the stresses, in the ground state's own method and magnetic order. The moduli are Hill's means for a dense polycrystal at 0 K. They say how a perfect crystal gives at first, and nothing of when it yields or breaks. Our DFT code, VASP or ABINIT gives the forces and stresses, and our own scripts fit the constants to them. Outside our DFT code they also relax the atoms, and they correct VASP's stress for its cutoff."}, "notes": ["VASP strained the relaxed crystal, in r²SCAN."], "structure": {"cell": {"a": 5.401, "c": 6.886}, "sites": [["Hf", "4a", 0, 0, 0], ["V", "8f", 0.5085, 0.25, 0.125]], "relaxed_in": "r²SCAN", "starting_structure": "a measured one from the Crystallography Open Database"}, "values": {"bulk_modulus_in_GPa": 119, "shear_modulus_in_GPa": 35, "Young's_modulus_in_GPa": 96}, "notes_on_the_results": {"notes": ["Elastic constants in GPa (atoms relaxed under strains of about 2%, x along a and y in the plane of a and b): C₁₁ = 153, C₁₂ = 81.6, C₁₃ = 107, C₃₃ = 196, C₄₄ = 29.2, C₆₆ = 55.1.", "A polycrystal, by Hill's mean: bulk modulus 119 GPa, shear modulus 35.3 GPa, Young's modulus 96.2 GPa, Poisson's ratio 0.37."]}, "run_times": {"this_calculation": ["The learned potential PET-OMat, finite-difference Hessian to precondition DFT's relaxation, 5 runs (12 atoms): 9 to 10 s each on 4 vCPUs (Intel Xeon), summing to 47 s.", "VASP, r²SCAN relaxation in a fixed cell for the elastic constants, 5 runs (12 atoms, 1,089 k-points, spin-polarised): from 40 min (3 steps) to 6.2 h (9 steps) on 32 vCPUs, summing to 17 h.", "Together these used 551 vCPU-hours."]}}